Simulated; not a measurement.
{"formula": "Ti4Nb2C3Sb3", "space_group": "C2/c", "property": "Bader charges", "method": {"name": "r²SCAN, with Bader's analysis of the density", "program": "our DFT code", "known_error": "In our tests on over 100 crystals, our DFT code's and VASP's mean charges of an element differed by 0.01 e in the median, and by about 0.3 e at most, in perchlorates, where our DFT code's match a calculation with all the electrons."}, "notes": ["A Bader charge is not an oxidation state: in a salt it's usually smaller, and in an alloy it also counts how the atoms share the space.", "Our own script averages the atoms' charges, and gives any maximum of the density on a bond between two like atoms of a non-metal or metalloid to those atoms.", "Electrons between the atoms, as in an electride, count as an atom's unless the density has a maximum there.", "The values leave out spin–orbit coupling."], "structure": {"cell": {"a": 9.905, "b": 5.73, "c": 13.339, "beta": 104.33}, "sites": [["Ti", "8f", 0.1109, 0.082, 0.083], ["Ti", "8f", 0.2217, 0.0841, 0.4171], ["Nb", "8f", 0.056, 0.4164, 0.9169], ["C", "4c", 0.25, 0.25, 0], ["C", "8f", 0.0857, 0.243, 0.5001], ["Sb", "4e", 0, 0.9229, 0.25], ["Sb", "8f", 0.1701, 0.4131, 0.2502]], "relaxed_in": "r²SCAN", "starting_structure": "a calculated one from the Open Quantum Materials Database"}, "values": {"mean_charges_e": {"Ti": 1.5, "Nb": 1.33, "C": -2.0, "Sb": -0.89}, "mean_basin_volumes_Å3": {"Ti": 9.6, "Nb": 13.6, "C": 13.5, "Sb": 25.7}}, "ground_state": {"method": "r²SCAN", "program": "our DFT code", "energy_above_hull_meV_per_atom": 20, "magnetic_order": "none"}, "run_times": {"this_property": ["Our DFT code, r²SCAN single point with Bader charges (24 atoms, 300 k-points): 30 s on 16 vCPUs (AMD EPYC)."]}}